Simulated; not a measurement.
{"formula": "TaPd3", "space_group": "I4/mmm", "property": "relaxed structure and formation energy", "method": {"name": "r²SCAN", "program": "dft", "known_error": "On alloys and other crystals with few anions or none in our tests, it missed measured formation enthalpies by 0.05 eV per atom and volumes by 1.5% on average."}, "notes": ["A learned potential took the relaxation's first steps, and DFT finished it. No distortion of lower symmetry was looked for, except any that an order of spins or orbitals brings, so the crystal may be unstable against one.", "The values with spin–orbit coupling rest on a further run, with no atom moved. All the others leave it out.", "The hull is built from a list of measured and predicted phases of these elements, in the same method. Most of those were relaxed by a learned potential and then loosely by DFT, which in a few left the potential's cell as it was.", "In our tests the cohesive energies of 22 transition metals missed by 0.4 eV per atom on average, and a compound carries its elements' errors in proportion.", "The states at the Fermi level are averaged over about 0.1 eV.", "A label such as Pd1 counts that element's sites, in the structure's order.", "The formation energy is relative to bcc Ta and fcc Pd (ferromagnetic in r²SCAN, unlike the real metal; the moments lower it by about 10 meV per atom)."], "structure": {"cell": {"a": 3.894, "c": 8.007}, "sites": [["Ta", "2a", 0, 0, 0], ["Pd", "2b", 0, 0, 0.5], ["Pd", "4d", 0, 0.5, 0.25]], "relaxed_in": "r²SCAN", "before_relaxation": {"source": "a measured one from the Crystallography Open Database", "space_group": "I4/mmm", "cell": {"a": 3.88, "c": 7.978}, "sites": [["Ta", "2a", 0, 0, 0], ["Pd", "2b", 0, 0, 0.5], ["Pd", "4d", 0, 0.5, 0.25]]}}, "values": {"formation_energy_eV_per_atom": -0.481, "energy_above_hull_meV_per_atom": 0, "cohesive_energy_eV_per_atom": 5.55, "band_gap_eV": 0.0, "states_at_fermi_level_per_eV_per_atom": 0.33, "unenhanced_sommerfeld_coefficient_mJ_per_K2_per_mol_of_atoms": 0.78, "density_g_per_cm3": 13.68, "volume_Å3_per_atom": 15.18, "magnetic_order": "none", "formation_energy_with_spin_orbit_eV_per_atom": -0.483, "band_gap_with_spin_orbit_eV": 0.0, "states_at_fermi_level_with_spin_orbit_per_eV_per_atom": 0.33, "dimensions_of_bonding": 3, "is_polar": false, "nearest_neighbours_Å": {"Pd–Pd": 2.75, "Ta–Pd": 2.75}, "neighbours": {"Ta": "12 Pd (4 at 2.75 and 8 at 2.79 Å) [cuboctahedron]", "Pd1": "4 Ta at 2.75 Å and 8 Pd at 2.79 Å [cuboctahedron]", "Pd2": "8 Pd (4 at 2.75 and 4 at 2.79 Å) and 4 Ta at 2.79 Å [cuboctahedron]"}, "shortest_distances_of_other_pairs_Å": {"Ta–Ta": 3.89}, "lowest_mixture_of_other_formulas": [{"formula": "TaPd5", "space_group": "Cmmm", "share_of_atoms": 0.5, "formation_energy_eV_per_atom": -0.4, "structure_is_from": "Alexandria"}, {"formula": "TaPd2", "space_group": "Immm", "share_of_atoms": 0.5, "formation_energy_eV_per_atom": -0.456, "structure_is_from": "the Materials Project"}], "energy_above_that_mixture_meV_per_atom": -53}, "measured": ["Measured at an unlisted temperature: a = 3.880 Å and c = 7.978 Å (Transactions of the Metallurgical Society of AIME 227, 1028, 1963; COD 1523443). The relaxed volume is 1.1% larger.", "Measured: formation enthalpy -144.4 kJ/mol (direct synthesis calorimetry at 1473 K).", "Measured: formation enthalpy -0.3742 eV/atom (direct synthesis calorimetry at 1473 K).", "Measured: formation enthalpy -144.4 kJ/mol, or -0.3742 eV/atom (direct synthesis calorimetry at 1473 K).", "Measured: volume 15.01 Å³/atom (diffraction)."], "notes_on_the_results": {"notes": ["Another structure of this formula, one built by analogy with a form of NbPd₃, in space group Pmmn, is level with the crystal, and has nearly the same volume.", "The relaxed crystal is itself among the listed phases, one from the Materials Project, and the Materials Project or the COD lists a sample in its space group.", "No lower state came from starting with parallel or opposed spins."]}, "run_times": {"relaxation_and_ground_state": ["r²SCAN single point, 8 runs: from 7 s (4 atoms, 128 k-points, spin-polarised) to 71 s (8 atoms, 300 k-points, spin-polarised, light settings) on 4 vCPUs (Intel Xeon), summing to 2.9 min.", "r²SCAN relaxation (4 atoms, 600 k-points, 3 steps): 25 s on 4 vCPUs (Intel Xeon).", "r²SCAN relaxation (4 atoms, 3,456 k-points, 4 steps): 42 s on 16 vCPUs (Intel Xeon).", "r²SCAN single point with band energies (4 atoms, 800 k-points, bands at 301 k-points): 31 s on 4 vCPUs (Intel Xeon).", "r²SCAN single point with density of states (4 atoms, 3,087 k-points): 17 s on 4 vCPUs (Intel Xeon).", "r²SCAN+SOC single point with density of states (4 atoms, 3,087 k-points): 32 s on 16 vCPUs (Intel Xeon).", "Together these used 36 vCPU-minutes."]}}